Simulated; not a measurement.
{"material": "amorphous Ga₀.₆Zr₀.₄O₁.₇ on Si", "family": "amorphous insulators on silicon, germanium and other cubic channels", "design": {"channel": "Si", "host": "Ga", "guest": "Zr", "share": 0.4, "nitrogen": 0}, "what": "one cell of amorphous Ga₀.₆Zr₀.₄O₁.₇", "formula": "Ga24Zr16O68", "method": "Quenched from the melt with the learned potential PET-MAD, which also gave the vibrations, and relaxed with its cell in r²SCAN (our DFT code). The gap with vibrations is from one snapshot, so its difference from the gap at rest is noisy. A gap is at Γ. It passes over one filled level for every 20 anions, and up to as many empty ones that are spread over fewer than ten atoms. The optical permittivity is from r²SCAN in VASP.", "check_against_measurements": {"summary": "This method failed its check, against internal photoemission from one group on 12 channels and photoemission from seven groups on silicon. Between channels, a change in the insulator's conduction edge over the channel's valence edge was 0.68 eV off (root mean square), where 0.5 was allowed and predicting no change gives 0.70. A change of insulator was 0.69 eV off for electrons, against 0.64, and 0.87 for holes, against 0.92. Without silica, both were about twice as far off as predicting no change. Against internal photoemission, the conduction edges of insulators other than silica lay 0.5 eV too low on silicon, on average, and 0.5 eV too high on germanium. Barriers for holes were 0.7 eV too high on average, and Al₂O₃'s and HfO₂'s on silicon 0.9 to 2.3 eV too high. Nine of the alloy channels weren't compared, SiGe among them. The channel's gap, which the barrier for electrons subtracts, is unchecked, as are the density, the permittivity and the bonds.", "properties": {}}, "caveats": ["By our own rule, a cell is partly crystallised if its cations' strongest Bragg peak is over half a perfect crystal's. Glassy ones have 0.15 to 0.4 of it, and some lie between.", "The hybrid's gaps of these glasses can miss those of real films by about 2 eV either way. Silica's is 9.9 eV against a measured 8.9 (Afanas'ev and Stesmans, 2000)."], "quench_ps": 14.7, "partly_crystallised": false, "density_g_cm3": 5.228, "optical_permittivity_zz": 4.002, "gap_ev": {"r2scan": 3.732, "hse06": 4.844, "dielectric_dependent_pbe0": 5.587, "dielectric_dependent_pbe0_with_vibrations": 5.158}, "cations": {"Ga": {"anions_around": 4.625, "median_bond_angstrom": 1.9}, "Zr": {"anions_around": 6.062, "median_bond_angstrom": 2.113}}, "largest_force_left_ev_angstrom": 0.042, "structure_from_learned_potential": {"lattice_angstrom": [[11.054, 0.0, 0.0], [0.0, 11.054, 0.0], [0.0, 0.0, 11.054]], "sites_fractional": [["Zr", 0.5614, 0.7721, 0.4506], ["Ga", 0.7453, 0.84, 0.9522], ["Zr", 0.9745, 0.7779, 0.8201], ["O", 0.0485, 0.4073, 0.3588], ["Ga", 0.188, 0.801, 0.4121], ["O", 0.895, 0.2731, 0.4794], ["Ga", 0.9104, 0.2983, 0.3053], ["Zr", 0.4421, 0.1985, 0.0276], ["O", 0.5743, 0.1442, 0.409], ["O", 0.9992, 0.1542, 0.2474], ["O", 0.1551, 0.3996, 0.8485], ["Zr", 0.512, 0.2777, 0.5244], ["O", 0.4991, 0.7703, 0.6341], ["O", 0.3434, 0.8369, 0.808], ["O", 0.1583, 0.3305, 0.5572], ["O", 0.1371, 0.0739, 0.0561], ["Zr", 0.2404, 0.2147, 0.6917], ["O", 0.7096, 0.8213, 0.1125], ["Ga", 0.3255, 0.8748, 0.1776], ["Zr", 0.9301, 0.5817, 0.3343], ["Ga", 0.1558, 0.2068, 0.1624], ["Ga", 0.9702, 0.0606, 0.0945], ["O", 0.9221, 0.9164, 0.1349], ["O", 0.4896, 0.86, 0.1726], ["Zr", 0.7629, 0.4544, 0.7499], ["O", 0.2651, 0.7972, 0.5594], ["O", 0.3424, 0.2328, 0.8476], ["Ga", 0.0287, 0.054, 0.3885], ["Ga", 0.1894, 0.6061, 0.1948], ["O", 0.3854, 0.3363, 0.6491], ["O", 0.5608, 0.148, 0.1652], ["O", 0.4691, 0.6378, 0.0505], ["O", 0.6801, 0.0028, 0.9467], ["O", 0.8189, 0.2189, 0.7976], ["O", 0.6943, 0.5807, 0.0888], ["Zr", 0.8672, 0.5567, 0.0627], ["O", 0.787, 0.0572, 0.5715], ["Ga", 0.5308, 0.9574, 0.8746], ["O", 0.9768, 0.8158, 0.6238], ["Ga", 0.5589, 0.4912, 0.032], ["Zr", 0.9851, 0.2936, 0.8946], ["O", 0.1541, 0.6865, 0.8533], ["O", 0.7107, 0.8118, 0.5525], ["O", 0.9366, 0.3684, 0.6937], ["O", 0.5449, 0.397, 0.1781], ["Zr", 0.4647, 0.4938, 0.3259], ["Ga", 0.8528, 0.8983, 0.5512], ["O", 0.238, 0.5613, 0.0423], ["O", 0.6035, 0.3861, 0.4033], ["O", 0.0819, 0.3253, 0.0571], ["O", 0.5581, 0.6576, 0.2991], ["Ga", 0.5849, 0.7192, 0.1434], ["O", 0.2628, 0.8326, 0.0313], ["O", 0.0565, 0.9257, 0.8746], ["O", 0.3837, 0.3477, 0.4145], ["O", 0.3602, 0.0307, 0.2421], ["O", 0.2739, 0.4986, 0.2935], ["O", 0.6698, 0.9381, 0.3283], ["O", 0.8752, 0.4444, 0.921], ["O", 0.5897, 0.7962, 0.8751], ["O", 0.9652, 0.6031, 0.7408], ["Ga", 0.1177, 0.5423, 0.7787], ["O", 0.915, 0.5379, 0.5148], ["O", 0.419, 0.4022, 0.9742], ["Ga", 0.2946, 0.0797, 0.3871], ["Ga", 0.24, 0.3978, 0.0029], ["Ga", 0.5323, 0.0043, 0.2522], ["O", 0.2991, 0.2757, 0.1114], ["O", 0.1686, 0.962, 0.3718], ["O", 0.064, 0.6942, 0.4178], ["O", 0.6286, 0.4633, 0.8788], ["O", 0.6223, 0.3473, 0.6667], ["O", 0.2557, 0.7497, 0.2659], ["Ga", 0.6228, 0.2724, 0.2698], ["Zr", 0.4813, 0.3674, 0.8024], ["Ga", 0.7334, 0.1542, 0.9218], ["Zr", 0.2247, 0.9699, 0.904], ["O", 0.7715, 0.1975, 0.2908], ["O", 0.5834, 0.2326, 0.9147], ["O", 0.1707, 0.576, 0.6195], ["O", 0.8817, 0.1746, 0.0114], ["O", 0.8775, 0.7121, 0.9652], ["O", 0.0455, 0.0869, 0.5487], ["O", 0.4088, 0.0275, 0.9702], ["O", 0.3504, 0.1208, 0.5389], ["O", 0.023, 0.6084, 0.1733], ["Ga", 0.0183, 0.6572, 0.5799], ["Ga", 0.0034, 0.3952, 0.5353], ["Ga", 0.214, 0.3631, 0.3942], ["Zr", 0.3482, 0.645, 0.6268], ["O", 0.3869, 0.5654, 0.7879], ["O", 0.2022, 0.2065, 0.3282], ["O", 0.4472, 0.5992, 0.4857], ["O", 0.708, 0.6067, 0.6964], ["O", 0.4501, 0.9083, 0.4456], ["O", 0.2543, 0.0332, 0.7313], ["Ga", 0.6603, 0.7635, 0.7177], ["Ga", 0.7351, 0.0776, 0.4095], ["O", 0.0669, 0.1857, 0.7704], ["O", 0.5229, 0.0126, 0.719], ["Ga", 0.8113, 0.865, 0.2441], ["Zr", 0.9184, 0.1778, 0.6388], ["Zr", 0.3869, 0.9408, 0.633], ["Zr", 0.3323, 0.6888, 0.9263], ["O", 0.8894, 0.9558, 0.389], ["O", 0.8175, 0.7132, 0.3116], ["O", 0.8016, 0.8471, 0.787], ["O", 0.8529, 0.441, 0.2289]]}, "structure_after_r2scan": {"lattice_angstrom": [[10.78, 0.148, -0.129], [0.148, 11.092, 0.045], [-0.129, 0.045, 11.216]], "sites_fractional": [["Zr", 0.5549, 0.7708, 0.4526], ["Ga", 0.7446, 0.834, 0.9557], ["Zr", 0.9705, 0.7772, 0.8182], ["O", 0.0498, 0.4067, 0.3624], ["Ga", 0.1886, 0.7989, 0.4127], ["O", 0.8947, 0.2749, 0.4789], ["Ga", 0.9109, 0.2983, 0.3089], ["Zr", 0.4454, 0.2043, 0.0105], ["O", 0.5723, 0.1634, 0.4101], ["O", 0.0068, 0.1552, 0.2561], ["O", 0.1514, 0.3999, 0.857], ["Zr", 0.5308, 0.3023, 0.5223], ["O", 0.4894, 0.7615, 0.6356], ["O", 0.3502, 0.8426, 0.8267], ["O", 0.1613, 0.3235, 0.5551], ["O", 0.1363, 0.077, 0.0583], ["Zr", 0.2499, 0.2097, 0.6846], ["O", 0.7221, 0.8148, 0.1171], ["Ga", 0.3223, 0.8701, 0.1731], ["Zr", 0.9227, 0.5819, 0.3365], ["Ga", 0.1643, 0.2063, 0.1662], ["Ga", 0.9703, 0.0603, 0.1089], ["O", 0.9391, 0.9155, 0.1605], ["O", 0.4888, 0.8593, 0.134], ["Zr", 0.7719, 0.4761, 0.7508], ["O", 0.2564, 0.7887, 0.5666], ["O", 0.3586, 0.2348, 0.8342], ["Ga", 0.03, 0.0509, 0.3948], ["Ga", 0.1856, 0.6127, 0.1919], ["O", 0.3946, 0.3449, 0.6428], ["O", 0.5611, 0.1522, 0.1552], ["O", 0.4643, 0.6315, 0.056], ["O", 0.6709, 0.9964, 0.9555], ["O", 0.8332, 0.1934, 0.8012], ["O", 0.6979, 0.5789, 0.0894], ["Zr", 0.8741, 0.5477, 0.0615], ["O", 0.7817, 0.0648, 0.5687], ["Ga", 0.5149, 0.9403, 0.884], ["O", 0.9709, 0.8129, 0.6264], ["Ga", 0.5613, 0.4891, 0.0293], ["Zr", 0.9874, 0.2831, 0.8973], ["O", 0.156, 0.6869, 0.839], ["O", 0.6996, 0.8258, 0.5543], ["O", 0.9325, 0.3648, 0.6923], ["O", 0.5441, 0.4003, 0.1762], ["Zr", 0.4633, 0.5039, 0.3164], ["Ga", 0.8464, 0.9045, 0.5541], ["O", 0.2253, 0.5676, 0.0395], ["O", 0.6125, 0.4025, 0.3963], ["O", 0.0778, 0.3269, 0.064], ["O", 0.549, 0.6714, 0.2944], ["Ga", 0.5901, 0.7161, 0.1395], ["O", 0.2496, 0.8289, 0.0315], ["O", 0.045, 0.9259, 0.8758], ["O", 0.3892, 0.3637, 0.4156], ["O", 0.366, 0.018, 0.2399], ["O", 0.2712, 0.4979, 0.2833], ["O", 0.6617, 0.946, 0.3182], ["O", 0.8801, 0.4391, 0.9197], ["O", 0.5906, 0.7833, 0.8847], ["O", 0.9547, 0.5993, 0.7408], ["Ga", 0.1134, 0.5378, 0.7789], ["O", 0.9115, 0.5382, 0.5144], ["O", 0.4181, 0.4051, 0.9675], ["Ga", 0.3149, 0.0651, 0.3897], ["Ga", 0.2353, 0.4039, 0.009], ["Ga", 0.5389, 0.9982, 0.209], ["O", 0.3035, 0.2749, 0.1029], ["O", 0.174, 0.9606, 0.3761], ["O", 0.0628, 0.6928, 0.4186], ["O", 0.6312, 0.4766, 0.8767], ["O", 0.637, 0.363, 0.6673], ["O", 0.2571, 0.7494, 0.2669], ["Ga", 0.6172, 0.2732, 0.2678], ["Zr", 0.4875, 0.3773, 0.7979], ["Ga", 0.7361, 0.1414, 0.9208], ["Zr", 0.2155, 0.9727, 0.9097], ["O", 0.7713, 0.1984, 0.2891], ["O", 0.5961, 0.2419, 0.9116], ["O", 0.1637, 0.566, 0.6207], ["O", 0.88, 0.1695, 0.0182], ["O", 0.8798, 0.7048, 0.9616], ["O", 0.0459, 0.0807, 0.5532], ["O", 0.4008, 0.0334, 0.9715], ["O", 0.347, 0.1104, 0.5468], ["O", 0.0149, 0.6144, 0.1784], ["Ga", 0.0138, 0.6571, 0.5783], ["Ga", 0.0033, 0.3943, 0.5369], ["Ga", 0.2179, 0.3583, 0.3933], ["Zr", 0.3459, 0.632, 0.621], ["O", 0.3874, 0.5666, 0.7857], ["O", 0.2265, 0.2036, 0.3256], ["O", 0.4468, 0.6028, 0.4782], ["O", 0.7034, 0.6222, 0.6901], ["O", 0.4337, 0.9053, 0.4502], ["O", 0.2551, 0.0305, 0.7396], ["Ga", 0.65, 0.7776, 0.7198], ["Ga", 0.7283, 0.0798, 0.4055], ["O", 0.0783, 0.1879, 0.7712], ["O", 0.53, 0.9807, 0.7253], ["Ga", 0.8145, 0.8641, 0.2527], ["Zr", 0.919, 0.1782, 0.6393], ["Zr", 0.3795, 0.9338, 0.6387], ["Zr", 0.3315, 0.6878, 0.9262], ["O", 0.8858, 0.9571, 0.395], ["O", 0.8063, 0.7175, 0.3304], ["O", 0.7956, 0.8524, 0.7903], ["O", 0.8536, 0.4416, 0.2289]]}, "run_times": ["r²SCAN and HSE06 on the channel's crystal in our DFT code (8 atoms): 26 s on 16 vCPUs (Intel Xeon).", "melt, quench and vibrations of the glass with PET-MAD, 6 runs (108 atoms): 845 to 2,530 s each on 4 vCPUs (AMD EPYC, Intel Xeon).", "r²SCAN relaxation of the glass in our DFT code, 6 runs (108 atoms): 100 to 278 s each on 16 vCPUs (AMD EPYC, Intel Xeon).", "levels of the glass in our DFT code, once with HSE06 and twice with dielectric-dependent PBE0, 6 runs (108 atoms): 224 to 487 s each on 16 vCPUs (AMD EPYC, Intel Xeon).", "melt and quench of the insulator on the channel with PET-MAD, 10 runs (231 atoms): 720 to 1,363 s each on 16 vCPUs (AMD EPYC, Intel Xeon).", "r²SCAN relaxation of the stack in our DFT code, 10 runs (231 atoms): 115 to 566 s each on 16 vCPUs (AMD EPYC, Intel Xeon)."]}